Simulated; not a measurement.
{"film": "amorphous Ga–Zn oxide (Ga:Zn = 2:1)", "defect": "an oxygen vacancy", "method": "Plane-wave PAW DFT in VASP 6.6.1, with the potentials In_d, Ga_d_GW, Zn, O and H, at 450 eV, in a periodic amorphous cell of about 72 metal atoms, made self-consistent at the one k-point (¼, ¼, ¼). Each run begins with a rough one in PBEsol, which in a charged cell gives a BRMIX warning, as it starts from neutral atoms. Every run is a single point at a structure that r²SCAN relaxed in our DFT code, in a cell that a learned potential had quenched. A defect's structure is a minimum from a search about one site. It needn't be the lowest there, nor its charge the stable one. The cell has one defect for about 100 O, and a uniform background cancels any charge. Its O are matched to the perfect film's by the least movement, which also names any vacant site, and a distance from the defect is from the nearest of that site and its H. The O K edge is the absorption of X-rays by one O's 1s electron, in the dipole approximation, as the mean of three polarisations. The cell is made self-consistent, without spin, with a whole 1s electron or half of one taken from that O and from the cell, in the meta-GGA r²SCAN or LAK. With that density held, the empty levels are found at four special k-points. A line's energy is its level, plus the cost in total energy of the whole hole in the same functional, plus one constant for each method, which puts crystalline ZnO's highest peak at 537.6 eV, the median of seven published spectra, which span 1.1 eV. Lines are Gaussians, 1 eV wide at half height, and there are no vibrations or excitations of a second electron. Everything is for 528 to 548 eV. The edge is where the cross-section first reaches 0.25 Mb, the mean energy is weighted by it, and a peak is a maximum that stands out by 3% of the highest. An initial-state shift is the depth of r²SCAN's 1s level with no hole, less the mean in the perfect cell. For that, the levels of the half of the atoms that lie furthest from the defect are aligned with the perfect cell's. The O is the hydroxyl's, or at a vacancy the one within 4 Å whose level the vacancy changes most, up or down. It's compared with the O at the same site of the perfect film. A film's spectrum would be the mean over all its O. In, Ga and Zn count as bonded to O within 2.65, 2.35 and 2.5 Å, and to H within 2.45, 2.2 and 2.25, and H to O within 1.3.", "film's_making": "The film is modelled by 8 cubic, periodic and stoichiometric cells of 168 atoms, with no surface and no hydrogen of their own. A learned potential cooled each from a melt, at 10 K/ps from 1,900 to 700 K, at no pressure. r²SCAN relaxed the cells to zero pressure, though a cube keeps a shear stress of about 1 GPa, and aged them: it put a vacancy (neutral, and +2) or a proton at each O, or a hydride beside each metal atom, relaxed, undid that and relaxed again, and kept any form that was over 0.04 eV lower with no O–O or metal–metal bond. A wider search can still find lower ones. A sputtered or ALD film isn't made so, and its structure may differ.", "known_errors": "At three sites in r²SCAN with a whole hole, a 3×3×3 mesh in place of the four k-points changed the cross-section by 1% on average, and moved the edge and peaks by at most 0.1 eV, though a faint peak can come or go. No larger cell was tried, and no second code has repeated a spectrum.", "lab_check": "Six measured peaks of crystalline β-Ga₂O₃, In₂O₃ and Mg(OH)₂ were compared with our nearest ones. On the scale that we had fixed beforehand, from the highest peaks of ZnO and MgO, r²SCAN's with a whole hole were 1.0 eV off on average, or 30% of the peaks' spacing, which misses our bar of 15%. That matched different peaks of MgO, so after seeing the spectra we set the scale here on ZnO alone. On it the miss is 0.5 eV (15%) with a whole hole in either functional, which is no fresh test. Half a hole does as well on the oxides, but gives no separate first peak in the hydroxide. The heights weren't checked, and we found no measured spectrum of a film like these or of a defect.", "series": "O K edges: oxygen vacancies in amorphous Ga–Zn oxide (Ga:Zn = 2:1)", "cell": {"name": "cell 3, site 167", "atoms_with_no_defect": "Ga48 Zn24 O96", "side_Å": 12.69, "film's_density_g/cm³": 5.08}, "charge": "0", "metals_about_the_vacant_site_in_the_perfect_film": "Ga3", "atoms_within_4_Å_of_the_defect_or_described_below,_by_their_numbers_in_this_cell,_xyz_in_Å": "the vacant site: 0.00 0.00 0.00; Ga 14: -0.93 1.04 -0.36; Ga 1: 0.33 -0.29 1.52; Ga 26: 0.92 -0.98 -1.42; O 99: 0.85 -2.56 -0.42; O 162: -1.87 0.56 -1.94; O 120: -0.04 2.41 -1.33; O 74: 0.28 1.40 2.42; O 116: 2.04 -0.93 1.89; O 150: -0.77 -1.43 2.44; O 133: 2.81 -0.59 -0.87; O 97: 1.05 0.24 -2.86; O 127: -2.16 2.09 0.59; O 155: -0.37 -1.92 -2.56; Zn 68: -0.44 1.52 -3.03; Ga 45: 1.10 2.89 1.71; O 126: -3.53 -0.15 0.37; Zn 62: 3.47 0.73 0.35; O 102: 2.56 2.58 0.61; Zn 61: -0.77 -3.44 -1.47; Ga 18: -3.58 0.24 -1.44", "O": "atom 127", "is": "the most changed O within 4 Å", "neighbours_(and_how_many_O_each_metal_has)": "Ga at 1.87 Å (3 O), Ga at 1.88 Å (5 O), Ga at 1.98 Å (5 O)", "from_the_defect_Å": 3.06, "in_the_perfect_film": "Ga at 1.82 Å (4 O), Ga at 1.84 Å (4 O), Ga at 1.99 Å (5 O)", "moved_from_there_Å": 0.16, "initial-state_shift_in_r²SCAN_eV": -0.4, "of_which_the_change_from_the_perfect_film_eV": -0.41, "absorption_in_the_perfect_film": {"cross-section_in_Mb_at_every_0.5_eV_from_528_eV": {"r²SCAN, whole hole": "0.00 0.00 0.00 0.00 0.00 0.00 0.00 0.01 0.05 0.13 0.28 0.58 1.04 1.23 1.05 0.89 0.94 1.05 0.98 0.78 0.69 0.65 0.59 0.54 0.57 0.60 0.57 0.53 0.51 0.51 0.48 0.43 0.43 0.43 0.42 0.37 0.34 0.35 0.36 0.35 0.34", "r²SCAN, half a hole": "0.00 0.00 0.00 0.00 0.00 0.00 0.00 0.02 0.05 0.11 0.22 0.42 0.70 0.91 0.96 1.00 1.09 1.25 1.20 1.01 0.90 0.81 0.72 0.68 0.69 0.69 0.68 0.73 0.74 0.71 0.61 0.55 0.53 0.53 0.47 0.42 0.42 0.43 0.42 0.39 0.39", "LAK, whole hole": "0.00 0.00 0.00 0.00 0.00 0.00 0.00 0.02 0.06 0.15 0.29 0.61 1.04 1.19 1.00 0.88 0.95 1.01 0.89 0.72 0.66 0.64 0.57 0.52 0.54 0.56 0.53 0.50 0.50 0.51 0.49 0.42 0.41 0.41 0.40 0.36 0.34 0.35 0.36 0.35 0.34"}, "peaks_in_eV_(and_Mb)": {"r²SCAN, whole hole": "534.4 (1.23), 536.6 (1.05), 540.5 (0.60)", "r²SCAN, half a hole": "536.6 (1.26), 541.8 (0.74)", "LAK, whole hole": "534.4 (1.19), 536.4 (1.01), 540.4 (0.56)"}, "edge_eV": {"r²SCAN, whole hole": 532.93, "r²SCAN, half a hole": 533.11, "LAK, whole hole": 532.88}, "mean_energy_eV": {"r²SCAN, whole hole": 538.98, "r²SCAN, half a hole": 539.44, "LAK, whole hole": 538.96}}, "absorption_with_the_defect": {"cross-section_in_Mb_at_every_0.5_eV_from_528_eV": {"r²SCAN, whole hole": "0.00 0.00 0.00 0.00 0.00 0.00 0.02 0.11 0.28 0.42 0.56 0.73 0.78 0.68 0.64 0.65 0.70 0.74 0.70 0.72 0.90 0.93 0.80 0.73 0.72 0.75 0.73 0.62 0.53 0.50 0.46 0.42 0.39 0.40 0.37 0.34 0.37 0.40 0.37 0.37 0.40", "r²SCAN, half a hole": "0.00 0.00 0.00 0.00 0.00 0.01 0.06 0.18 0.34 0.42 0.51 0.64 0.66 0.68 0.73 0.73 0.77 0.76 0.66 0.73 0.94 1.02 0.95 0.85 0.82 0.95 1.04 0.91 0.75 0.65 0.57 0.51 0.50 0.47 0.41 0.44 0.47 0.44 0.42 0.45 0.47", "LAK, whole hole": "0.00 0.00 0.00 0.00 0.00 0.00 0.03 0.12 0.29 0.42 0.55 0.71 0.74 0.66 0.63 0.66 0.70 0.71 0.66 0.70 0.87 0.89 0.76 0.68 0.66 0.69 0.70 0.61 0.53 0.50 0.46 0.42 0.39 0.39 0.36 0.34 0.37 0.39 0.36 0.36 0.39"}, "peaks_in_eV_(and_Mb)": {"r²SCAN, whole hole": "533.8 (0.79), 536.5 (0.74), 538.3 (0.95), 540.7 (0.75), 546.5 (0.40)", "r²SCAN, half a hole": "536.2 (0.78), 538.4 (1.02), 540.9 (1.04), 546.0 (0.47)", "LAK, whole hole": "533.8 (0.75), 536.3 (0.72), 538.3 (0.91), 540.8 (0.71), 546.4 (0.40)"}, "edge_eV": {"r²SCAN, whole hole": 531.91, "r²SCAN, half a hole": 531.7, "LAK, whole hole": 531.87}, "mean_energy_eV": {"r²SCAN, whole hole": 539.09, "r²SCAN, half a hole": 539.42, "LAK, whole hole": 539.09}}, "change_from_the_perfect_film_eV": {"edge": {"r²SCAN, whole hole": -1.02, "r²SCAN, half a hole": -1.41, "LAK, whole hole": -1.01}, "mean energy": {"r²SCAN, whole hole": 0.12, "r²SCAN, half a hole": -0.03, "LAK, whole hole": 0.13}}, "run_times": ["r²SCAN ground state, with core levels and field gradients, in VASP, 2 runs (167 to 168 atoms): 362 to 660 s each on 16 vCPUs (AMD EPYC, Intel Xeon).", "r²SCAN single point with a core hole, and its absorption at that density, in VASP, 2 runs (167 to 168 atoms): 1,381 to 2,241 s each on 16 vCPUs (AMD EPYC).", "r²SCAN single point with half a core hole, and its absorption at that density, in VASP, 2 runs (167 to 168 atoms): 1,826 to 2,289 s each on 16 vCPUs (AMD EPYC).", "LAK single point with a core hole, and its absorption at that density, in VASP, 2 runs (167 to 168 atoms): 1,837 to 2,014 s each on 16 vCPUs (AMD EPYC, Intel Xeon).", "LAK ground state, with core levels and field gradients, in VASP, 2 runs (167 to 168 atoms): 583 to 624 s each on 16 vCPUs (AMD EPYC)."]}